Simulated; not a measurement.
{"formula": "Ag6SiO4(SeO4)", "space_group": "I4_1/amd", "property": "doping limits", "method": {"name": "r²SCAN supercells of the charged native defects, at one k-point, corrected for their size, and set against HSE06's band edges", "program": "VASP 6.6.1, with our DFT code for the band edges and the permittivity, and pydefect 0.10.1 for the correction", "known_error": "Where two crystals' limits differed by 0.75 eV or more, the one with the lower value had reached the higher measured carrier density in 26 of 26 p-type pairs, mostly against three oxides, and 36 of 47 n-type ones, and in wide gaps the limits can be too hopeful by 0.7 eV or more."}, "notes": ["A limit is the Fermi level at which the first of these native defects costs nothing, and says nothing of whether a dopant dissolves or is shallow.", "The remaining notes are on the crystal's structure and ground state.", "r²SCAN puts Cu's and Ag's filled d levels too high, so such a compound's gap is typically 0.8 to 1.5 eV too narrow, and can close."], "values": {"host_band_gap_eV": 0.81, "p_type_limit_above_valence_band_eV": -0.87, "n_type_limit_below_conduction_band_eV": -0.63, "growth_for_these_limits": "the one that needs the least gas"}, "structure": {"origin_choice": 2, "cell": {"a": 7.024, "c": 18.122}, "sites": [["Ag", "8e", 0, 0.25, 0.111], ["Ag", "16f", 0.2022, 0, 0], ["Si", "4a", 0, 0.75, 0.125], ["Se", "4b", 0, 0.25, 0.375], ["O", "16h", 0, 0.057, 0.4268], ["O", "16h", 0, 0.0577, 0.8231]], "relaxed_in": "r²SCAN", "starting_structure": "a guess, made by putting other elements into another crystal's structure, and relaxing or resizing it with learned potentials"}, "ground_state": {"method": "r²SCAN", "program": "our DFT code", "energy_above_hull_meV_per_atom": 0, "magnetic_order": "none"}, "notes_on_the_results": {"notes": ["The limits are from vacancies of Ag, Si, Se and O; the vacancies of whole SiO₄ and SeO₄ ions; interstitial Ag, Si, Se and O; the antisites O on Ag, O on Si, O on Se, Ag on O, Si on O, Si on Ag, Se on O, Se on Ag, Se on Si and Si on Se. Net charges are in brackets, with any spin. With its electrons paired, each is taken at its usual charges, or, if it has none, at growing charges of both signs, up to one that is too great for it, and beyond 4 only as far as its ions' full charges lead. Unpaired electrons are tried where one of those states has a level for them. A listed state needn't be the defect's stable one anywhere in the gap, and at a high charge may include carriers that the host traps beside it. No molecular ion was calculated as an interstitial. The supercell has 64 atoms, and its images lie 9.9 Å apart. There, at one mean-value k-point, away from Γ, VASP relaxed 146 defect structures with PBEsol, and then, with r²SCAN, each defect's best at each charge that it held. A relaxation stops, often at its first step in the second functional, once it is predicted to gain under 4 meV more in the first or 8 meV in the second, and that gain is counted. One that runs out of steps may have up to 50 meV left. The size correction (after Kumagai and Oba) uses a static permittivity of 8.2 to 9.0 by axis, from our DFT code's perturbation theory with r²SCAN. That functional gives this crystal next to no gap, so the permittivity is a rough one, from a coarse k-mesh that avoids the points of high symmetry.", "Aligned by the mean electrostatic potential, HSE06's valence-band top lies 0.68 eV below r²SCAN's, and its conduction-band bottom 0.12 eV above r²SCAN's, whose gap is 0.01 eV with the supercell's settings. Since its bands meet or nearly do, r²SCAN's edges needn't be the same states as HSE06's, so whatever rests on them is rough. The chemical potentials are bounded by the crystal's competing phases, calculated in our DFT code with r²SCAN at 0 K, and by O₂ at 1000 K and 1 bar, with free energies from CODATA and the NIST-JANAF tables. Any lower form of its own formula is ignored.", "p-type limit: −0.87 eV, counted from the valence-band top into the gap, and so inside the band. Only with the Fermi level there would Ag on O (+) cost nothing. This is with chemical potentials, counted from the elements at 0 K, of −0.01 eV for Ag, −8.12 eV for Si, −1.92 eV for Se and −0.47 eV for O, in equilibrium with solid Ag₃O from the Materials Project, solid SiO₂ from the Materials Project and solid Ag₂SeO₃ from the Materials Project. By these energies the crystal can't form from O₂ at 1000 K and 1 bar (−1.10 eV for O), so the growth that needs the least of that gas is taken, whether or not it is the best. For p-type doping it is usually the worst.", "In that growth, with the Fermi level at the valence-band top, the formation energies, in the order in which the donors would pin it, are 0.87 eV for Ag on O (+), 0.89 eV for interstitial Ag (+), 3.84 eV for Si on Ag (3+), 5.81 eV for Si on O (2+), 6.14 eV for interstitial Si (2+) and 3.17 eV for Se on Ag (+). For a lower form of Si on O (2+) and Si on O (4+) there is only a rough estimate from PBEsol, by which each would pin the Fermi level later. Ag on O (+) has 4 O at 2.34 to 2.84 Å, 3 Ag at 2.65 to 2.79 Å and 1 Se at 2.72 Å, where O had 1 Se at 1.65 Å and 3 Ag at 2.46 to 2.51 Å, and lies 1.3 Å off the site, and one Ag atom has moved 1.0 Å away from the defect's site.", "n-type limit: −0.63 eV, counted from the conduction-band bottom into the gap, and so inside the band. Only with the Fermi level there would the Ag vacancy (−) cost nothing. This is in the same growth.", "In that growth, with the Fermi level at the conduction-band bottom, the formation energies, in the order in which the acceptors would pin it, are 0.63 eV for the Ag vacancy (−), 2.47 eV for interstitial O (2−), 4.44 eV for O on Ag (3−), 3.17 eV for O on Ag (2−, spin 1/2), 1.92 eV for interstitial O (−, spin 1/2), 1.97 eV for Si on Se (−, spin 1/2), 6.21 eV for the Si vacancy (3−, spin 1/2), 2.43 eV for O on Ag (−), 9.97 eV for O on Se (4−), 5.02 eV for the Si vacancy (2−, spin 1), 7.91 eV for O on Se (3−, spin 1/2), 5.77 eV for O on Si (2−), 6.53 eV for O on Se (2−, spin 1), 4.38 eV for the Si vacancy (−, spin 3/2), 5.55 eV for O on Se (−, spin 1/2) and 13.15 eV for Si on O (2−). Where a defect costs more at a greater charge, by these energies it never takes that charge with the Fermi level in the gap. For the Se vacancy (6−) there is only a rough estimate from PBEsol, by which it would pin the Fermi level later. Around the Ag vacancy (−), its 4 nearest O (at first 2.47 Å away) move about 0.15 Å outwards.", "The O vacancy (2+), the O vacancy (+), the SiO₄ vacancy (4+), the SiO₄ vacancy (2+), the SiO₄ vacancy (3+), the SiO₄ vacancy (+), the SeO₄ vacancy (2+), the SeO₄ vacancy (+), interstitial Si (4+), interstitial Si (3+), interstitial Se (6+), interstitial Se (4+), interstitial Se (2+), interstitial Se (5+), interstitial Se (3+), interstitial Se (+), O on Ag (+), O on Si (2+), O on Si (+), O on Se (2+), O on Se (+), Ag on O (3+), Ag on O (2+), Si on O (6+), Si on O (5+), Se on O (2+), Se on O (+), Se on Ag (5+), Se on Ag (3+), Se on Ag (2+), Se on Ag (4+), Se on Si (2+) and Se on Si (+) are left out, since each doesn't hold that charge here, and takes electrons from the valence band or from distant atoms. The Si vacancy (4−), O on Si (4−), O on Si (−), O on Si (3−), O on Se (6−), O on Se (5−), Ag on O (−), Si on O (4−), Si on O (−), Si on O (3−), Si on Se (2−), Se on O (2−) and Se on O (−) are left out, since each doesn't hold that charge here, and gives electrons to the conduction band or to distant atoms. Whether a defect holds a charge was tested only in PBEsol or r²SCAN, so a state that is left out might be held with the Fermi level between r²SCAN's band edge and HSE06's. Both limits lie beyond r²SCAN's own band edges, so such a state could pin the Fermi level sooner. A hole or an electron in a wide orbital that is made of a band's own states is taken to move with that band's edge from r²SCAN to HSE06. The formation energies above include that change, which is 0.68 eV for Si on Se (−, spin 1/2). Far inside a band, a charge state that wasn't calculated can form first. So may one that the defect doesn't hold at the band's edge. Such a limit can therefore be too hopeful, by up to about 1 eV."]}, "run_times": {"this_property": ["Our DFT code, r²SCAN single point (32 atoms, 32 k-points): 19 s on 4 vCPUs (AMD EPYC).", "Our DFT code, HSE06 single point, 2 runs (32 atoms, 32 k-points): 2.8 to 3.0 min each on 16 vCPUs (AMD EPYC).", "Our DFT code, HSE06 single point with band energies (32 atoms, 32 k-points, bands at 3 k-points): 2.7 min on 32 vCPUs (AMD EPYC).", "Our DFT code, r²SCAN single point with band energies (32 atoms, 75 k-points, bands at 4 k-points): 11 s on 16 vCPUs (AMD EPYC).", "Our DFT code, r²SCAN DFPT permittivity and Born charges with their ground state (32 atoms, 3×3×3 k-mesh): 12 min on 16 vCPUs (AMD EPYC).", "Our DFT code, r²SCAN DFPT Γ-point phonons with their ground state (32 atoms, 3×3×3 k-mesh): 43 min on 16 vCPUs (AMD EPYC).", "pydefect, finite-size charge corrections, 172 runs: 2 to 3 s each on 4 vCPUs, summing to 6.2 min.", "Its runs, timed or not, include those on the perfect crystal, and any on an element, but not those behind its hull of competing phases."]}}